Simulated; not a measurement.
{"formula": "Na2AgSbCl6", "space_group": "R3", "property": "spin–orbit splittings at the band edges", "method": {"name": "r²SCAN with spin–orbit coupling", "program": "dft", "known_error": "In our tests on 11 semiconductors with no atom heavier than tellurium, r²SCAN's split-off energies were typically 5% under the measured ones (in Carrier and Wei, arXiv:cond-mat/0403409), while its gaps are usually too narrow, and its spin splittings have had only one test against measurement (Sakano et al., arXiv:1205.3005)."}, "notes": ["The bands, and so the gap, were made self-consistent with spin–orbit coupling, with no atom moved.", "Coordinates of k are in the reciprocal axes of the conventional cell.", "The remaining notes are on the crystal's structure and ground state.", "r²SCAN+rVV10 puts Cu's and Ag's filled d levels too high, so such a compound's gap is typically 1 to 2 eV too narrow, and can close."], "caution": "Some of these results are doubtful; see the notes after them.", "values": {"r²SCAN_gap_without_the_coupling_eV": 2.72, "r²SCAN_gap_with_the_coupling_eV": 2.64, "valence_top_at": "zone-boundary point k = (0, 0.5, 1)", "conduction_bottom_at": "near k = (0.48, 0.03, 0.51)", "valence_spin_splitting_meV": 0, "valence_spin_splitting_coefficient_α_eV_Å": 0.07, "conduction_spin_splitting_meV": 9, "conduction_spin_splitting_coefficient_α_eV_Å": 0.14}, "structure": {"cell": {"a": 6.873, "c": 18.449}, "sites": [["Na", "3a", 0, 0, 0], ["Na", "3a", 0, 0, 0.4921], ["Ag", "3a", 0, 0, 0.1974], ["Sb", "3a", 0, 0, 0.6895], ["Cl", "9b", 0.0351, 0.3463, 0.7656], ["Cl", "9b", 0.0346, 0.6746, 0.2658]], "relaxed_in": "r²SCAN+rVV10", "starting_structure": "a calculated one from the Alexandria database"}, "ground_state": {"method": "r²SCAN+rVV10", "program": "dft", "energy_above_hull_meV_per_atom": 30, "magnetic_order": "none"}, "notes_on_the_results": {"notes": ["Without the coupling, the conduction edge at the zone-boundary point k = (0.5, 0, 0.5) has three levels within 1.02 eV. With it, the second pair of levels there lies 910 meV higher than the first, and the third 1.24 eV higher. The closest fit to one threefold level has a split-off energy of 553 meV. That doesn't count as a value, since levels so far apart may be unrelated, and fit by chance.", "Without the coupling, the valence edge isn't a threefold level that lies clear of the other bands, so it gets no split-off energy.", "Spins at the valence edge: the band's two branches lie within 1 meV of each other. Near the zone-boundary point k = (0, 0.5, 1) they part by 2αk, with a linear coefficient α of 0.07 eV Å roughly along [1 3 0], under 0.05 roughly along [1 0 0], and next to nothing at right angles to both. The spins mix Rashba's pattern with a radial one. Their component along any one axis makes up at most 70% of their squared length, with each direction of k weighted by its splitting squared. The points that are equivalent to it, or nearly, have other axes, and over them all the share is 39%. Rashba's pattern makes up 25% of the spins' squared length, with the same weights.", "Spins at the conduction edge: the band's two branches lie 8.5 meV apart. The edge lies 0.032 Å⁻¹ from the zone-boundary point k = (0.5, 0, 0.5), where time reversal makes them meet, and 1.8 meV lower than the band there. Near that point they part by 2αk, with a linear coefficient α of 0.14 eV Å roughly along [1 3 0], 0.08 roughly along [1 1 −3], and next to nothing at right angles to both. The spins mix Rashba's pattern with Dresselhaus's. Their component along any one axis makes up at most 75% of their squared length, with each direction of k weighted by its splitting squared. The points that are equivalent to it, or nearly, have other axes, and over them all the share is 62%. Rashba's pattern makes up 29% of the spins' squared length, with the same weights."]}, "run_times": {"this_property": ["r²SCAN single point, 2 runs (10 atoms): 10 s (50 k-points) and 11 s (196 k-points) on 4 vCPUs.", "r²SCAN single point with band energies, 4 runs (10 atoms, 50 k-points): from 6 s (bands at 15 k-points) to 10 s (bands at 42 k-points) on 4 vCPUs (AMD EPYC), summing to 29 s.", "r²SCAN+SOC single point with band energies (10 atoms, 50 k-points, with a search for the band edges over many further k-points): 34 s on 16 vCPUs (Intel Xeon).", "Together these used 12 vCPU-minutes."]}}